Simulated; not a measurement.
{"formula": "SrBi2Ta2O9", "space_group": "Cmc2_1", "property": "Bader charges", "method": {"name": "r²SCAN+rVV10, with Bader's analysis of the density", "program": "our DFT code", "known_error": "In our tests on over 100 crystals, our DFT code's and VASP's mean charges of an element differed by 0.01 e in the median, and by about 0.3 e at most, in perchlorates, where our DFT code's match a calculation with all the electrons."}, "notes": ["Sites are numbered by element in the order of the structure's list, and are given only where an element's atoms differ by 0.05 e or more.", "A Bader charge is not an oxidation state: in a salt it's usually smaller, and in an alloy it also counts how the atoms share the space.", "Our own script averages the atoms' charges, and gives any maximum of the density on a bond between two like atoms of a non-metal or metalloid to those atoms.", "The values leave out spin–orbit coupling.", "The remaining notes are on the crystal's structure and ground state.", "A crystal with this formula and space group has been made, but this one began from another, predicted structure, and needn't have the same arrangement of atoms.", "Without spin–orbit coupling, a wide gap in r²SCAN+rVV10 of an oxide of Bi is typically within about 10% of the measured edge of absorption.", "With spin–orbit coupling a gap in r²SCAN+rVV10 is usually too narrow, so it needn't be nearer the real one than the gap without."], "caution": "The crystal's structure or ground state is in some doubt; see the notes after the results.", "structure": {"cell": {"a": 30, "b": 5.529, "c": 5.512}, "sites": [["Sr", "4a", 0, 0.2452, 0], ["Bi", "8b", 0.1978, 0.2712, 0.564], ["Ta", "8b", 0.0691, 0.2536, 0.5001], ["O", "4a", 0, 0.2089, 0.5018], ["O", "8b", 0.0556, 0.5009, 0.7503], ["O", "8b", 0.0685, -0.0011, 0.2522], ["O", "8b", 0.131, 0.324, 0.5017], ["O", "8b", 0.2154, 0.39, 0.2151]], "relaxed_in": "r²SCAN+rVV10", "starting_structure": "a calculated one from the Materials Project"}, "values": {"mean_charges_e": {"Sr": 1.62, "Bi": 1.86, "Ta": 3.06, "O": -1.27}, "charges_of_unlike_sites_e": {"O1": -1.38, "O2": -1.31, "O3": -1.29, "O4": -1.21, "O5": -1.22}, "mean_basin_volumes_Å3": {"Sr": 14.8, "Bi": 25.2, "Ta": 9.0, "O": 15.6}}, "ground_state": {"method": "r²SCAN+rVV10", "program": "our DFT code", "energy_above_hull_meV_per_atom": 120, "magnetic_order": "none"}, "notes_on_the_results": {"notes": ["The basins leave out 2% of the cell, where the density is under 0.001 electrons per bohr³.", "The remaining notes are on the crystal's structure and ground state.", "The crystal's relaxation moved far from the starting structure.", "The crystal lies 120 meV per atom above another structure of this formula, a measured one (COD 1525918) in space group Cmc2_1 too but with its atoms arranged differently."]}, "run_times": {"this_property": ["Our DFT code, r²SCAN+rVV10 single point with Bader charges (28 atoms, 96 k-points): 33 s on 16 vCPUs (AMD EPYC)."]}}